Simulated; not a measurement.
{"formula": "Na2Ni(NH3)2(NH2)4", "space_group": "I4/m", "property": "electric field gradients and quadrupole couplings", "method": {"name": "r²SCAN+rVV10", "program": "our DFT code", "known_error": "In our tests on 74 crystals, 83 quadrupole couplings of various elements lay typically 10% from the measured ones, and within 25% four times in five, though small ones can be far off."}, "notes": ["The gradients are for atoms at rest. Vzz is the tensor's principal value of largest size. A coupling is the size of eQVzz/h, for the isotope's tabulated quadrupole moment Q (Stone, IAEA, INDC(NDS)-0833, 2021). A site's number counts its element's sites in the structure's order.", "The gradient at Ni is less sure than the known error says. In our repeats of gradients over 0.3 × 10²¹ V/m² that passed our other checks, our DFT code's and VASP's sizes differed by over a quarter at 17 of 48 sites of Ni and 12 of 44 of Ir, against 4% of all others.", "Our tests had no ²H, and no ¹⁴N in a molecule. Where water or a CH₃, NH₃ or NH₄ group turns, a measured coupling is an average, and can be far smaller."], "caution": "The crystal's structure or ground state is in some doubt; see the notes after the results.", "values": {"sites": {"Na": {"Vzz_1e21_V_per_m2": -0.61, "asymmetry": 0.56, "Vzz_axis": "at right angles to c", "isotope": "23Na", "quadrupole_coupling_size_MHz": 1.54, "highest_NQR_line_MHz": 0.811}, "Ni": {"Vzz_1e21_V_per_m2": -11.4, "asymmetry": 0.0, "isotope": "61Ni", "quadrupole_coupling_size_MHz": 44.7, "highest_NQR_line_MHz": 22.4}, "N1": {"Vzz_1e21_V_per_m2": -7.42, "asymmetry": 0.01, "isotope": "14N", "quadrupole_coupling_size_MHz": 3.67, "highest_NQR_line_MHz": 2.76}, "N2": {"Vzz_1e21_V_per_m2": -6.49, "asymmetry": 0.64, "isotope": "14N", "quadrupole_coupling_size_MHz": 3.21, "highest_NQR_line_MHz": 2.92}, "H1": {"Vzz_1e21_V_per_m2": 3.58, "asymmetry": 0.09, "isotope": "2H", "quadrupole_coupling_size_MHz": 0.247, "highest_NQR_line_MHz": 0.191}, "H2": {"Vzz_1e21_V_per_m2": 3.68, "asymmetry": 0.12, "isotope": "2H", "quadrupole_coupling_size_MHz": 0.255, "highest_NQR_line_MHz": 0.198}, "H3": {"Vzz_1e21_V_per_m2": 3.49, "asymmetry": 0.11, "isotope": "2H", "quadrupole_coupling_size_MHz": 0.241, "highest_NQR_line_MHz": 0.188}, "H4": {"Vzz_1e21_V_per_m2": 3.83, "asymmetry": 0.11, "isotope": "2H", "quadrupole_coupling_size_MHz": 0.265, "highest_NQR_line_MHz": 0.206}}}, "structure": {"cell": {"a": 8.73, "c": 10.426}, "sites": [["Na", "8h", 0.1273, 0.2156, 0], ["Ni", "4e", 0, 0, 0.1939], ["N", "8h", 0.2256, 0.4756, 0], ["N", "16i", 0.055, 0.7891, 0.1814], ["H", "8h", 0.147, 0.5618, 0], ["H", "16i", -0.0257, 0.716, 0.2173], ["H", "16i", -0.0066, 0.207, 0.4215], ["H", "16i", 0.146, 0.7693, 0.2401]], "relaxed_in": "r²SCAN+rVV10", "starting_structure": "a calculated one from the Materials Project"}, "ground_state": {"method": "r²SCAN+rVV10", "program": "our DFT code", "energy_above_hull_meV_per_atom": 0, "magnetic_order": "none"}, "notes_on_the_results": {"notes": ["The remaining notes are on the crystal's structure and ground state.", "In our tests on crystals of molecules, so narrow a gap in r²SCAN+rVV10 was typically 40 to 50% narrower than HSE06's."]}, "run_times": {"this_property": ["Our DFT code, r²SCAN+rVV10 single point with electric field gradients (46 atoms, 108 k-points): 12 s on 16 vCPUs (AMD EPYC)."]}}